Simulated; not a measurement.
{"formula": "BaSrTe4", "space_group": "P4/nbm", "property": "orbital make-up of the electronic states", "method": {"name": "r²SCAN+rVV10, with Löwdin's projections of the states", "program": "our DFT code", "known_error": "In our tests on 61 crystals, our DFT code and VASP agreed within 0.05 eV on a centre and 1 point on a share nine times in ten, but another choice of orbitals often changes a share by 10 to 60% of itself, and typically moves a centre by 0.1 eV, or by 0.3 for an early metal's d and 0.7 for a metal's p."}, "notes": ["Our DFT code projects the states on free atoms' orbitals, made orthogonal by Löwdin's method, and our own script averages over energy, so counts and shares are approximate.", "A shell's centre is the mean energy of the middle 80% of its filled states, over all its element's atoms, and its marks are the means around their 10% and 90% points. Its count includes its share of the bonds, so a formally empty shell has one too.", "Energies are from the valence-band top, and states are counted down to −17 eV. A shell may have gaps between its marks, so its centre is a mean and needn't be a level. Weight in a distant band can pull a mark far out, and the centre too.", "The shares of the highest filled and the lowest empty state are means over any states that are degenerate with them. Those within 0.3 eV can differ, since a flatter band nearby can outweigh that state.", "The rest of the states lies in shells that aren't named, such as most elements' outer s, or in no orbital, as between the atoms. Most metals' empty p shells aren't projected on, so their neighbours' counts and shares take in part of that weight.", "The empty d shells of Ba and Sr are projected on for the shares, and not for the counts.", "The d shells of Ba and Sr are wide enough to take in part of the neighbours' states, so their weight in the filled states can be too high.", "These states are calculated without spin–orbit coupling, which would split Ba 5p and Te 5p.", "The remaining notes are on the crystal's structure and ground state.", "Without spin–orbit coupling, a narrow gap in r²SCAN+rVV10 of a compound of Sb, Te, Hg or Tl can be too wide as well as too narrow."], "structure": {"origin_choice": 2, "cell": {"a": 7.109, "c": 8.662}, "sites": [["Ba", "2a", 0.25, 0.25, 0], ["Sr", "2b", 0.25, 0.25, 0.5], ["Te", "8m", 0.1113, 0.8887, 0.2623]], "relaxed_in": "r²SCAN+rVV10", "starting_structure": "a calculated one from the Alexandria database"}, "values": {"filled_shells": {"Ba 5p": {"electrons_per_atom": 6.0, "centre_eV": -13.74, "lower_mark_eV": -13.9, "upper_mark_eV": -13.1}, "Te 5s": {"electrons_per_atom": 1.9, "centre_eV": -11.16, "lower_mark_eV": -12.5, "upper_mark_eV": -9.3}, "Te 5p": {"electrons_per_atom": 4.7, "centre_eV": -2.69, "lower_mark_eV": -4.8, "upper_mark_eV": -1.3}}, "shares_within_0.3_eV_of_the_valence_band_top_percent": {"Te 5p": 90, "Ba 5d": 5, "Sr 4d": 3, "the rest": 1}, "shares_within_0.3_eV_of_the_conduction_band_bottom_percent": {"Te 5p": 66, "Ba 5d": 10, "Te 5s": 9, "Sr 4d": 8, "the rest": 6}, "shares_of_the_highest_filled_state_percent": {"Te 5p": 95, "Sr 4d": 2, "Ba 5d": 2, "the rest": 1}, "shares_of_the_lowest_empty_state_percent": {"Te 5p": 59, "Te 5s": 13, "Ba 5d": 11, "Sr 4d": 10, "the rest": 7}}, "ground_state": {"method": "r²SCAN+rVV10", "program": "our DFT code", "energy_above_hull_meV_per_atom": 14, "magnetic_order": "none"}, "notes_on_the_results": {"notes": ["The highest energy at which Ba 5p holds most of the states is −13.61 eV, and the next band begins 0.75 eV above that."]}, "run_times": {"this_property": ["Our DFT code, r²SCAN+rVV10 single point with density of states, 2 runs (12 atoms, 4×4×4 k-mesh, 448-point k-mesh for the density of states): 25 to 27 s each on 16 vCPUs (AMD EPYC).", "Of these, the runs added for the analysis of the shells (methods run: r²SCAN+rVV10) used 7.2 vCPU-minutes.", "Of these, the runs added for the analysis of the band edges (methods run: r²SCAN+rVV10) used 6.7 vCPU-minutes.", "A calculation may also rest on runs that weren't added for it."]}}